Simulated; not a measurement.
{"formula": "PdGeS", "space_group": "Pca2_1", "property": "infrared spectrum", "method": {"name": "r²SCAN, from the harmonic vibrations at Γ and the Born charges", "program": "dft", "known_error": "In our tests of r²SCAN on 200 measured infrared and Raman lines of 41 crystals, half of the frequencies were within 1.6% and nine in ten within 7%, soft ones worst, but no intensity was compared with a measurement."}, "notes": ["By symmetry, the optical modes are 9A2, seen in Raman spectra alone; and 8A1 + 8B1 + 8B2, seen in both Raman and infrared spectra.", "Only a few kinds of bond are examined in naming a mode's motion, so it may also stretch others.", "The lines are at their harmonic, transverse frequencies. Stability away from Γ wasn't calculated. Intensities are areas, averaged over directions and for a mole of the formula as it's written. A relative one has the largest as 100, and is null where symmetry forbids the line. Brackets give the direction of the field that is absorbed. Only the main shares of the kinetic energy are given."], "caution": "Some of these results are doubtful; see the notes after them.", "structure": {"cell": {"a": 5.909, "b": 5.969, "c": 5.872}, "sites": [["Pd", "4a", 0.0041, 0.2496, 0], ["Ge", "4a", 0.1089, 0.367, 0.3905], ["S", "4a", 0.1153, 0.8616, 0.1113]], "relaxed_in": "r²SCAN", "starting_structure": "a calculated one, made by putting other elements into a structure from the Materials Project or the Crystallography Open Database and relaxing it with the learned potential PET-OMat"}, "values": {"infrared_active_lines": 24, "strongest_line_cm-1": null}, "ground_state": {"method": "r²SCAN", "program": "dft", "energy_above_hull_meV_per_atom": 0, "magnetic_order": "none"}, "notes_on_the_results": {"notes": ["In r²SCAN the gap is only 0.27 eV, under the 0.3 eV that we ask of an infrared spectrum. So the spectrum's numbers are only as calculated, and none but the number of lines counts as a value.", "The second strongest line, at 198 cm⁻¹, is 83% as strong as the strongest, so a small error could make them change places.", "The Born charges, as means over directions and each element's atoms, are −1.74 for Pd, 3.61 for Ge and −1.86 for S. A line's dipole needn't follow from the mean Born charges, since their principal values run from −2.61 to −1.20 for Pd and from −2.26 to −1.19 for S.", "The remaining notes are on the crystal's structure and ground state.", "In r²SCAN, a gap as narrow as this crystal's is often half the real one, or less."]}, "run_times": {"this_property": ["r²SCAN DFPT Γ-point phonons, permittivity and Born charges with their ground state (12 atoms, 200 k-points, 648-point k-mesh for the density and further k-points of its own for the field's response): 5.2 min on 16 vCPUs (Intel Xeon)."]}}